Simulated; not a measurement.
{"formula": "Pb0.255Mg0.745S", "space_group": "Fm-3m", "property": "random alloy", "of": {"alloy": "Pb1-xMgxS", "x": 0.745}, "method": {"name": "r²SCAN+rVV10 on a special quasirandom cell of 110 atoms, at 0 K and without the entropy of mixing; the gap is HSE06's without spin–orbit coupling, self-consistent on one k-point, plus what a dense mesh adds in the end members, and with degenerate band edges averaged", "program": "The DFT code, and icet 4.0 for the arrangement", "known_error": "In our tests on 56 compounds of Tl, Pb or Bi, HSE06 without spin–orbit coupling missed the measured gap by 0.5 eV on average, and was usually too wide."}, "notes": ["That figure is of the gap at L, which is 0.80 eV in PbS and 6.24 in MgS.", "The distances are means over each shared site's 6 nearest atoms.", "The formation energy is relative to hcp Mg, fcc Pb and orthorhombic S₈."], "structure": {"cell": {"a": 5.417}, "sites": [[{"Pb": 0.255, "Mg": 0.745}, "4a", 0, 0, 0], ["S", "4b", 0.5, 0.5, 0.5]], "relaxed_in": "r²SCAN+rVV10", "starting_structure": "one between the relaxed PbS and MgS, both begun in the structure of PbS, which is a measured one from the Crystallography Open Database"}, "values": {"band_gap_eV": 2.58, "band_gap_with_spin_orbit_eV": 2.2, "gap_type": null, "bowing_at_this_x_eV": null, "end_members_gaps_in_this_structure_eV": {"PbS": 0.8, "MgS": 3.82}, "mixing_energy_meV_per_atom": 83.5, "interaction_parameter_eV_per_shared_site": 0.881, "formation_energy_eV_per_atom": -1.354, "density_g_per_cm3": 4.3, "volume_Å3_per_atom": 19.87, "volume_above_vegards_law_percent": 2.0, "mean_nearest_neighbour_distances_Å": {"Pb–S": 2.86, "Mg–S": 2.66}}, "ground_state": {"method": "r²SCAN+rVV10", "program": "dft", "energy_above_hull_meV_per_atom": 84}, "notes_on_the_results": {"notes": ["The valence top has only 2% of its weight at L and the conduction bottom has only 48% of its weight at L, unlike an end member's, so the gap counts as neither direct nor indirect. It may be narrower in a larger cell.", "The gap with spin–orbit coupling is HSE06's, less the 0.38 eV that the coupling takes from r²SCAN+rVV10's gap in this cell.", "The bowing has no value, since a band edge is unlike the end members'. Taken as they stand, the gaps would give 11.97 eV.", "The structure is the supercell's average, in PbS's symmetry, and the atoms lie up to 0.42 Å from its sites. A learned potential took the relaxation's first steps, and DFT finished it."]}, "run_times": {"this_property": ["r²SCAN+rVV10 single point, 3 runs (2 atoms): from 3 s (6×6×6 k-mesh) to 8 s (440 k-points) on 4 vCPUs, summing to 16 s.", "r²SCAN+rVV10 relaxation, 2 runs (2 atoms): 5 s (7×7×7 k-mesh, 5 steps) and 5 s (9×9×9 k-mesh, 4 steps) on 4 vCPUs (Intel Xeon 6975P-C).", "r²SCAN+rVV10 single point with band energies, 3 runs (2 atoms): from 3 s (432 k-points, bands at 12 k-points) to 9 s (432 k-points, bands at 97 k-points) on 4 vCPUs, summing to 18 s.", "r²SCAN+rVV10+SOC single point with band energies, 3 runs (2 atoms): from 3 s (6×6×6 k-mesh, bands at 7 k-points) to 7 s (55 k-points, bands at 3 k-points) on 4 vCPUs, summing to 16 s.", "The learned potential PET-MAD, first guess at the structure, which DFT may not use (2 atoms): 11 s on 4 vCPUs (AMD EPYC).", "r²SCAN+rVV10 single point, 4 runs (2 atoms): from 5 s (10×10×10 k-mesh) to 10 s (440 k-points) on 4 vCPUs (Intel Xeon), summing to 27 s.", "r²SCAN+rVV10 relaxation, 3 runs (2 atoms): from 4 s (6×6×6 k-mesh, 2 steps) to 9 s (5×5×5 k-mesh, 5 steps) on 4 vCPUs (Intel Xeon), summing to 22 s.", "r²SCAN+rVV10 relaxation (110 atoms, 2×2×2 k-mesh, 5 steps): 1.9 min on 16 vCPUs (Intel Xeon).", "r²SCAN+rVV10 single point with band energies, 4 runs (2 atoms): from 6 s (6×6×6 k-mesh, bands at 18 k-points) to 7 s (6×6×6 k-mesh, bands at 68 k-points) on 4 vCPUs (Intel Xeon), summing to 25 s.", "r²SCAN+rVV10 single point with band energies (110 atoms, 1 k-point, bands at 8 k-points): 57 s on 16 vCPUs (Intel Xeon).", "The learned potential PET-MAD, relaxations of the shaken end members, with the choice of their supercell (110 atoms): 52 s on 4 vCPUs (AMD EPYC).", "HSE06 single point with band energies, 2 runs (2 atoms, bands at 3 k-points): 7 s (55 k-points) and 9 s (7×7×7 k-mesh) on 16 vCPUs (AMD EPYC).", "HSE06 single point with band energies, 2 runs (2 atoms, bands at 3 k-points): 8 s (55 k-points) and 11 s (5×5×5 k-mesh) on 16 vCPUs (Intel Xeon).", "icet and the learned potential PET-MAD, search for a special quasirandom structure, and its relaxation to start DFT from (110 atoms): 58 s on 4 vCPUs (AMD EPYC).", "r²SCAN+rVV10+SOC single point with band energies (2 atoms, 55 k-points, bands at 3 k-points): 9 s on 4 vCPUs (Intel Xeon).", "r²SCAN+rVV10+SOC single point with band energies (110 atoms, 1 k-point, bands at 1 k-point): 76 s on 16 vCPUs (Intel Xeon).", "HSE06 single point with unfolded bands (110 atoms, 1 k-point, bands at 3 k-points): 62 min on 16 vCPUs (Intel Xeon).", "Together these used 18 vCPU-hours.", "Of these, the runs added for a random alloy's supercell (methods run: r²SCAN+rVV10, a learned potential, HSE06, r²SCAN+rVV10+SOC) used 18 vCPU-hours.", "A calculation may also rest on runs that weren't added for it.", "Its runs, timed or not, include those on its pure end members."]}}